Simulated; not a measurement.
{"formula": "Ba2(OH)2BrCl", "space_group": "P3m1", "property": "refractive index and optical absorption", "method": {"name": "r²SCAN by independent particles, moved to HSE06's gap, without excitons, local fields, phonons or spin–orbit coupling", "program": "dft", "known_error": "In our tests on 54 crystals with direct gaps over 1.2 eV, it missed the refractive index measured below the gap by 3% on average, while Abbe numbers were about a quarter too high, and absorption near the edge was often only half the measured."}, "notes": ["The remaining notes are on the crystal's structure and ground state.", "The gap in r²SCAN is typically 20 to 30% too narrow, by our tests."], "caution": "Some of these results are doubtful; see the notes after them.", "structure": {"cell": {"a": 4.464, "c": 10.625}, "sites": [["Ba", "1a", 0, 0, 0], ["Ba", "1b", "1/3", "2/3", 0.4833], ["O", "1c", "2/3", "1/3", 0.4206], ["O", "1c", "2/3", "1/3", 0.9371], ["H", "1c", "2/3", "1/3", 0.3296], ["H", "1c", "2/3", "1/3", 0.8461], ["Br", "1a", 0, 0, 0.6849], ["Cl", "1b", "1/3", "2/3", 0.1827]], "relaxed_in": "r²SCAN", "starting_structure": "a calculated one from the Open Quantum Materials Database"}, "values": {"refractive_index_at_long_wavelengths": 1.67, "electronic_permittivity": 2.8, "refractive_index_at_589_nm": 1.7, "birefringence_at_long_wavelengths": 0.002, "birefringence_at_589_nm": 0.0, "abbe_number": 43, "onset_of_direct_absorption_at_1_per_μm_eV": 5.92, "onset_above_band_gap_eV": 0.04, "onset_of_direct_absorption_at_10_per_μm_eV": 6.67, "direct_absorption_at_589_nm_per_μm": 0, "efficiency_of_an_ideal_solar_cell_0.5_μm_thick_by_direct_absorption_percent": 0.0}, "ground_state": {"method": "r²SCAN", "program": "dft", "energy_above_hull_meV_per_atom": 13, "magnetic_order": "none"}, "notes_on_the_results": {"notes": ["Every transition is moved up by 0.70 eV, which makes the least direct gap 5.88 eV, as in HSE06. That is also its band gap.", "The transition across r²SCAN's least direct gap, at Γ, is allowed: its Kane energy 2|p|²/m is 3.07 eV, as a mean over polarisations (4.6 across c and 0.00 along c). That is summed over the 2 transitions within about 0.03 eV of the lowest.", "Some polarisation reaches 1 per μm at 5.90 eV, and at 6.61 eV all of them do, a spread of 0.71 eV. By axis, it is first reached at 5.90 eV across c and 6.61 eV along c.", "Up to 13 eV, the mean ε₂, smoothed by 0.1 eV, has peaks of 5.0 at 8.8 eV, 3.6 at 9.9 eV and 3.1 at 10.7 eV.", "Spin–orbit coupling, which is left out, narrows the band gap by 0.08 eV, and may move the onsets by as much.", "The onsets share the error of HSE06's gap. In our tests on crystals other than halides to which it gave 4 to 6 eV, HSE06 missed 14 measured band gaps by 0.4 eV on average, nearly always too narrow, and 28 edges of absorption by as much, either way."]}, "run_times": {"this_property": ["HSE06 single point with band energies (8 atoms, 36 k-points, bands at 3 k-points): 18 s on 16 vCPUs (Intel Xeon).", "r²SCAN single point with independent-particle optics (8 atoms, 144 k-points, 69 bands, k·p interpolation between the k-points): 19 s on 4 vCPUs (Intel Xeon).", "r²SCAN single point with independent-particle optics (8 atoms, 144 k-points, 1 k-point for the optics, 31 empty bands): 18 s on 4 vCPUs (Intel Xeon).", "Together these used 7.3 vCPU-minutes."]}}